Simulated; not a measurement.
{"formula": "AuClF", "space_group": "P-1", "property": "relaxed structure and formation energy", "method": {"name": "r²SCAN+rVV10", "program": "our DFT code", "known_error": "On crystals of molecules or chains in our tests, it missed measured formation enthalpies by 0.07 eV per atom and volumes by 3% on average; but in 131 F-rich crystals, r²SCAN+rVV10, mostly without a U, made every volume smaller than the measured one, by 6% on average. Its competing phases and elements may have used any of our builds. Put on one zero, their energies agreed within 0.13 meV per atom in nine of ten, but about one magnetic run in fifty ended in another state."}, "notes": ["A learned potential took the relaxation's first steps, and DFT finished it. No distortion of lower symmetry was looked for, except any that an order of spins or orbitals brings, so the crystal may be unstable against one.", "The values with spin–orbit coupling rest on a further run, with no atom moved. All the others leave it out. In our tests on six compounds, our DFT code and VASP differed by 0.01 eV per atom on average in the coupling's effect on the formation energy.", "The hull is built from a list of measured and predicted phases of these elements, in the same method. Most of those were relaxed by a learned potential and then loosely by DFT, which in a few left the potential's cell as it was.", "In our tests the cohesive energies of 22 transition metals missed by 0.4 eV per atom on average, and a compound carries its elements' errors in proportion.", "The formation energy is relative to fcc Au, Cl₂ molecules and F₂ molecules.", "In our tests on compounds of Rh, Ir, Pd, Pt or Au with oxygen or a halogen, the gap in r²SCAN+rVV10 was typically 30 to 50% narrower than HSE06's, which may itself be too wide."], "structure": {"cell": {"a": 4.647, "b": 4.94, "c": 5.681, "alpha": 59.22, "beta": 86.91, "gamma": 85.01}, "sites": [["Au", "2i", 0.0837, 0.0753, 0.256], ["Cl", "2i", 0.2302, 0.2293, 0.7833], ["F", "2i", 0.3619, 0.3412, 0.2662]], "relaxed_in": "r²SCAN+rVV10", "before_relaxation": {"source": "a calculated one from the Alexandria database", "space_group": "P-1", "cell": {"a": 4.698, "b": 5.653, "c": 5.766, "alpha": 66.62, "beta": 87, "gamma": 89.62}, "sites": [["Au", "2i", 0.08, 0.072, 0.2603], ["Cl", "2i", 0.2204, 0.2148, 0.8032], ["F", "2i", 0.3519, 0.3198, 0.2944]]}}, "values": {"formation_energy_eV_per_atom": -0.722, "energy_above_hull_meV_per_atom": 40, "cohesive_energy_eV_per_atom": 2.73, "band_gap_eV": 1.35, "gap_is_direct": false, "least_direct_gap_eV": 1.59, "density_g_per_cm3": 7.48, "volume_Å3_per_atom": 18.6, "magnetic_order": "none", "formation_energy_with_spin_orbit_eV_per_atom": -0.733, "band_gap_with_spin_orbit_eV": 1.34, "least_direct_gap_with_spin_orbit_eV": 1.58, "dimensions_of_bonding": 1, "is_polar": false, "nearest_neighbours_Å": {"Au–F": 1.94, "Au–Cl": 2.28}, "neighbours": {"Au": "1 F at 1.94 Å, 2 Cl at 2.28 and 2.46 Å and 1 Au at 2.57 Å [AuFCl₂, flat, with angles of 85, 91 and 176°]", "Cl": "2 Au at 2.28 and 2.46 Å (95° apart)", "F": "1 Au at 1.94 Å"}, "lowest_mixture_of_other_formulas": [{"formula": "AuClF2", "space_group": "Pnna", "share_of_atoms": 0.667, "formation_energy_eV_per_atom": -0.947, "structure_is_from": "OQMD"}, {"formula": "AuCl2", "space_group": "P-1", "share_of_atoms": 0.25, "formation_energy_eV_per_atom": -0.421, "structure_is_from": "the Materials Project"}, {"formula": "Au", "share_of_atoms": 0.083}], "energy_above_that_mixture_meV_per_atom": 14}, "notes_on_the_results": {"notes": ["Through its 2 Cl and 1 F, Au shares an edge with 1 Au.", "The strongest bonds, judged by their lengths, form chains, and the shortest contact between those is Cl–F at 2.86 Å.", "The crystal lies 40 meV per atom above another structure of this formula, one from our own calculations in space group P-1 too but with its atoms arranged differently. That structure has a formation energy of −0.762 eV per atom and 19.5 Å³ per atom, and is listed with 12 atoms in its primitive cell. On its own mesh of k-points, that structure's gap is 0.8 eV in r²SCAN+rVV10 (a full calculation, which looks between those k-points, may find it up to 1 eV narrower, or closed).", "No moments survive from a start with parallel spins.", "The band gap is indirect, from a point near k = (0.2, 0.34, −0.01) to the zone-boundary point k = (0.5, 0.5, 0.5). The least direct gap lies at the zone-boundary point k = (0.5, 0.5, 0). Here k is in the reciprocal axes of the conventional cell."]}, "run_times": {"relaxation_and_ground_state": ["The learned potential PET-MAD, first guess at the structure, which DFT may not use (6 atoms): 16 s on 4 vCPUs (Intel Xeon).", "Our DFT code, r²SCAN+rVV10 single point, 2 runs (6 atoms): 6 s (60 k-points) and 30 s (80 k-points, spin-polarised) on 4 vCPUs (Intel Xeon).", "Our DFT code, r²SCAN+rVV10 relaxation, 3 runs (6 atoms): from 7 s (96 k-points, 2 steps) to 19 s (336 k-points, 5 steps) on 16 vCPUs, summing to 39 s.", "Our DFT code, r²SCAN+rVV10 single point with band energies (6 atoms, 96 k-points, bands at 276 k-points): 5 s on 16 vCPUs (AMD EPYC).", "Our DFT code, r²SCAN+rVV10 single point with band energies, 3 runs (6 atoms, 96 k-points): from 10 s (bands at 15 k-points) to 24 s (bands at 112 k-points) on 4 vCPUs (Intel Xeon), summing to 45 s.", "Our DFT code, r²SCAN+rVV10+SOC single point with band energies (6 atoms, 60 k-points, bands at 13 k-points): 8 s on 16 vCPUs (Intel Xeon).", "Together these used 20 vCPU-minutes."]}}